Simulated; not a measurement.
{"material": "ZrNi on InAlAs₂(001)", "family": "metallic compounds on III–V and II–VI semiconductors", "design": {"semiconductor": "InAlAs2", "face": "(001)", "contact": "ZrNi"}, "name": "ZrNi on InAlAs₂(001)", "semiconductor": "InAlAs2", "semiconductor_face": "(001)", "contact": "ZrNi", "contact_structure": "relaxed from COD 2310219", "contact_space_group": "Cmcm", "spin": "none, so any magnetic order is left out", "terminating_element": null, "segregated_element": null, "method": "Periodic cells of alternating semiconductor and contact, each with two interfaces and its own orientation of the contact, which takes the strain. The learned potential PET-MAD chose each cell's endings and arrangement. Our DFT code then relaxed all but the semiconductor's middle in r²SCAN (PAW, 480 eV). A barrier joins r²SCAN's Fermi level to the bulk's HSE06 band edges through the electrostatic potential in that middle, with spin–orbit coupling in the valence edge. It and the interface energy are means of the cell's two interfaces. The interface energy is against the bulk semiconductor and the strained contact, whose strain energy is the learned potential's, at the chemical potentials given, which are in the middle of any range that is left free, and against the pure element for any added atoms. That with no reservoir has each cell at the potentials that favour it least, of those that the two crystals allow with the difference between the two mixed elements held as given. A relaxation has settled once its forces are under 0.12 eV/Å and the next step promises under 0.03 eV, or once they are under 0.35 eV/Å and two steps have gained under 0.03 eV.", "check_against_measurements": {"summary": "This method failed its comparison with measurements on such contacts. Against 47 published barriers of cleanly laid contacts on III–V crystals, nearly all pure metals and two on an antimony-covered face, it was 0.30 eV off (root mean square), and 0.19 eV too low on average. The difference between two contacts on one crystal was 0.22 eV off, which is worse than the 0.17 eV of predicting none, though the difference between two semiconductors under one metal did beat that. These compounds, the ordered alloys and interface energies are unchecked. So these values are this method's, and aren't known to be a real contact's.", "properties": {}}, "notes": ["arsenic's chemical potential is against its layers as r²SCAN relaxed them, which lie much further apart than in grey arsenic", "every interface is clean and at 0 K; the search lets the outer 3 to 4 Å of each crystal mix, which for a reactive metal can take up most or all of the contact, as that may be only 11 Å thick", "the search is short and can miss the lowest arrangement, and the barriers have no image lowering or band bending", "the k-mesh is shifted to leave out the zone's centre, so states at a band's very edge aren't sampled; a negative barrier means that the Fermi level lies in the band, and its size is rough", "VASP supplied the band edges' small steps from the k-mesh to the true extrema, and the spin–orbit shift", "the two mixed elements' chemical potentials differ as the energies of formation of InAs and AlAs do, or as nearly as the contact allows", "InAlAs₂ is an ordered crystal, which stands for the alloy with equal parts"], "caution": "Some of these results are doubtful; see the notes after them.", "electron_barrier_eV": 0.39, "hole_barrier_eV": 0.98, "hse06_band_gap_eV": 1.36, "interface_energy_J_per_m2": -0.02, "interface_energy_with_no_reservoir_J_per_m2": 0.48, "values_are": "means over the cells", "cells_without_a_result": 0, "barrier_standard_error_eV": 0.11, "barrier_standard_error_is": "from these cells' scatter", "chemical_potentials_against_the_elements_eV": {"In": -0.37, "Al": -0.85, "As": -0.37, "Zr": -0.46, "Ni": -0.46}, "cells": [{"contact_face": "(010)", "contact_strains_percent": [3.5, -5.2], "area_angstrom2": 103.6, "formula": "Al24As56In24Ni33Zr48", "electron_barrier_eV": 0.43, "hole_barrier_eV": 0.93, "interface_energy_J_per_m2": -0.15, "rough_electron_barriers_at_the_semiconductors_upper_and_lower_faces_from_the_field_in_its_middle_eV": [0.36, 0.5], "k_mesh": [4, 2, 1], "largest_force_eV_per_angstrom": 0.054, "relaxation_settled": true, "thickest_mixed_layer_angstrom": 0.7, "contact_atoms": 81, "contact_atoms_over_3.6_angstrom_from_the_semiconductors": 50, "structure_from_the_learned_potential": {"lattice_angstrom": [[-8.311, 0.0, 0.0], [-4.156, -12.467, 0.0], [2.88, 4.193, 38.477]], "species": ["Ni", "Ni", "Ni", "Ni", "Ni", "Ni", "Ni", "Ni", "Zr", "Zr", "Zr", "Zr", "Zr", "Zr", "Zr", "Zr", "Zr", "Zr", "Zr", "Zr", "Zr", "Zr", "Zr", "Zr", "As", "As", "As", "As", "As", "As", "As", "In", "In", "In", "In", "In", "In", "As", "As", "As", "As", "As", "As", "Al", "Al", "Al", "Al", "Al", "Al", "As", "As", "As", "As", "As", "As", "In", "In", "In", "In", "In", "In", "As", "As", "As", "As", "As", "As", "Al", "Al", "Al", "Al", "Al", "Al", "As", "As", "As", "As", "As", "As", "In", "In", "In", "In", "In", "In", "As", "As", "As", "As", "As", "As", "Al", "Al", "Al", "Al", "Al", "Al", "As", "As", "As", "As", "As", "As", "In", "In", "In", "In", "In", "In", "As", "As", "As", "As", "As", "As", "Al", "Al", "Al", "Al", "Al", "Al", "Ni", "As", "As", "As", "As", "As", "As", "As", "Zr", "Zr", "Zr", "Zr", "Zr", "Zr", "Zr", "Zr", "Zr", "Zr", "Zr", "Zr", "Zr", "Zr", "Zr", "Zr", "Ni", "Ni", "Ni", "Ni", "Ni", "Ni", "Ni", "Ni", "Ni", "Ni", "Ni", "Ni", "Ni", "Ni", "Ni", "Ni", "Zr", "Zr", "Zr", "Zr", "Zr", "Zr", "Zr", "Zr", "Zr", "Zr", "Zr", "Zr", "Zr", "Zr", "Zr", "Zr", "Ni", "Ni", "Ni", "Ni", "Ni", "Ni", "Ni", "Ni"], "cartesian_positions_angstrom": [[-7.257, -5.455, -15.881], [-2.564, -7.013, -15.877], [-9.769, -10.173, -15.86], [-3.618, -3.932, -15.883], [-6.17, -8.611, -15.86], [-5.09, -11.756, -15.829], [-8.273, -2.318, -15.835], [-4.607, -0.799, -15.812], [-2.294, -1.587, -15.356], [-3.824, -9.393, -15.306], [-8.5, -7.812, -15.307], [-4.952, -6.278, -15.298], [-5.97, -3.131, -15.284], [-9.583, -4.667, -15.271], [-7.395, -10.934, -15.24], [-6.9, -0.025, -15.216], [-3.67, -3.938, -13.186], [-2.578, -6.995, -13.119], [-9.707, -10.188, -13.085], [-7.326, -5.45, -13.122], [-4.97, -11.681, -13.049], [-4.433, -0.902, -13.061], [-8.435, -2.276, -13.085], [-6.159, -8.596, -12.896], [-3.746, -9.342, -12.508], [-8.552, -7.811, -12.484], [-6.043, -3.147, -12.412], [-4.943, -6.188, -12.413], [-7.368, -11.09, -12.266], [-9.656, -4.567, -12.211], [-6.778, -0.016, -12.089], [-2.181, -1.786, -10.83], [-10.36, -10.205, -10.171], [-10.372, -6.615, -10.189], [-6.145, -6.953, -10.027], [-6.263, -9.853, -9.982], [-6.301, -1.819, -10.043], [-4.029, -2.003, -8.782], [-8.556, -2.072, -8.789], [-8.28, -6.259, -8.632], [-4.128, -10.406, -8.574], [-4.104, -6.249, -8.536], [-8.327, -10.362, -8.474], [-8.303, -8.276, -7.172], [-8.322, -4.127, -7.339], [-4.117, -8.32, -7.187], [-4.154, -4.105, -7.311], [-4.136, -0.016, -7.245], [-0.028, -0.053, -7.291], [-10.371, -8.309, -5.86], [-2.075, -4.144, -5.948], [-6.208, -8.31, -5.88], [-6.244, -4.124, -5.965], [-10.401, -12.494, -5.938], [-6.225, -12.478, -5.904], [-10.389, -10.389, -4.298], [-2.078, -6.233, -4.298], [-6.233, -10.389, -4.298], [-6.233, -6.233, -4.298], [-6.233, -2.078, -4.298], [-2.078, -2.078, -4.298], [-8.311, -10.389, -2.695], [-8.311, -6.233, -2.695], [-4.156, -10.389, -2.695], [-4.156, -6.233, -2.695], [-4.156, -2.078, -2.695], [-8.311, -2.078, -2.695], [-8.311, -8.311, -1.348], [-8.311, -4.156, -1.348], [-4.156, -8.311, -1.348], [-4.156, -4.156, -1.348], [-4.156, 0.0, -1.348], [0.0, 0.0, -1.348], [-10.389, -8.311, 0.0], [-2.078, -4.156, 0.0], [-6.233, -8.311, 0.0], [-6.233, -4.156, 0.0], [-10.389, -12.467, 0.0], [-6.233, -12.467, 0.0], [-10.389, -10.389, 1.603], [-2.078, -6.233, 1.603], [-6.233, -10.389, 1.603], [-6.233, -6.233, 1.603], [-6.233, -2.078, 1.603], [-2.078, -2.078, 1.603], [-8.311, -10.389, 3.206], [-8.311, -6.233, 3.206], [-4.156, -10.389, 3.206], [-4.156, -6.233, 3.206], [-4.156, -2.078, 3.206], [-8.311, -2.078, 3.206], [-8.311, -8.311, 4.554], [-8.311, -4.156, 4.554], [-4.156, -8.311, 4.554], [-4.156, -4.156, 4.554], [-4.156, 0.0, 4.554], [0.0, 0.0, 4.554], [-10.382, -8.24, 5.915], [-2.079, -4.158, 5.928], [-6.235, -8.386, 5.911], [-6.243, -4.186, 5.894], [-10.397, -12.467, 5.902], [-6.219, -12.468, 5.928], [-10.333, -10.344, 7.437], [-6.281, -6.294, 7.45], [-6.278, -2.104, 7.479], [-2.085, -2.077, 7.525], [-6.203, -10.431, 7.579], [-10.381, -6.19, 7.587], [-4.191, -2.051, 9.059], [-4.242, -6.25, 9.129], [-4.037, -10.42, 9.138], [-8.324, -10.425, 9.154], [-8.265, -6.191, 9.184], [-8.342, -2.176, 9.222], [-4.789, -4.095, 10.276], [-7.568, -0.103, 10.283], [-4.902, -0.034, 10.38], [-4.129, -8.337, 10.443], [-8.309, -8.319, 10.478], [-7.521, -4.193, 10.578], [-8.053, -2.248, 11.825], [-10.596, -7.615, 12.145], [-5.93, -9.088, 12.186], [-4.796, -12.416, 12.412], [-3.47, -4.41, 12.425], [-4.148, -1.362, 12.439], [-9.438, -10.534, 12.537], [-7.009, -5.978, 12.529], [-5.919, -3.546, 12.972], [-6.451, -0.389, 13.05], [-9.432, -5.288, 13.084], [-7.106, -11.452, 13.143], [-4.623, -6.769, 13.183], [-3.57, -9.92, 13.191], [-1.87, -2.259, 13.181], [-8.224, -8.283, 13.27], [-3.389, -4.428, 15.29], [-10.611, -7.536, 15.314], [-5.864, -9.079, 15.319], [-4.28, -1.285, 15.33], [-4.822, -12.221, 15.335], [-7.952, -2.838, 15.327], [-6.95, -5.917, 15.352], [-9.502, -10.653, 15.377], [-9.316, -5.134, 15.865], [-6.636, -0.527, 15.888], [-5.661, -3.579, 15.896], [-1.974, -2.126, 15.89], [-7.16, -11.422, 15.913], [-3.548, -9.879, 15.922], [-4.618, -6.746, 15.929], [-8.232, -8.294, 15.957], [-8.994, -12.204, 17.565], [-5.37, -10.638, 17.556], [-10.056, -9.069, 17.568], [-7.472, -4.377, 17.55], [-3.821, -2.848, 17.542], [-8.484, -1.31, 17.538], [-6.413, -7.52, 17.572], [-2.792, -5.964, 17.542], [-6.145, -2.058, 18.136], [-2.506, -0.515, 18.126], [-11.347, -11.429, 18.134], [-8.758, -6.725, 18.117], [-5.123, -5.176, 18.135], [-1.5, -3.636, 18.126], [-7.702, -9.85, 18.141], [-4.078, -8.302, 18.143], [-9.011, -12.175, 20.391], [-5.39, -10.634, 20.39], [-10.036, -9.072, 20.388], [-7.446, -4.402, 20.397], [-3.83, -2.851, 20.382], [-8.506, -1.287, 20.389], [-6.4, -7.52, 20.411], [-2.759, -5.972, 20.4], [-6.166, -2.04, 20.957], [-2.538, -0.509, 20.953], [-11.357, -11.42, 20.962], [-8.729, -6.767, 20.978], [-5.099, -5.207, 20.966], [-1.485, -3.621, 20.955], [-7.71, -9.83, 21.001], [-4.064, -8.288, 20.984]]}, "structure_relaxed_in_r2scan": {"lattice_angstrom": [[-8.311, 0.0, 0.0], [-4.156, -12.467, 0.0], [2.903, 4.182, 38.535]], "species": ["Ni", "Ni", "Ni", "Ni", "Ni", "Ni", "Ni", "Ni", "Zr", "Zr", "Zr", "Zr", "Zr", "Zr", "Zr", "Zr", "Zr", "Zr", "Zr", "Zr", "Zr", "Zr", "Zr", "Zr", "As", "As", "As", "As", "As", "As", "As", "In", "In", "In", "In", "In", "In", "As", "As", "As", "As", "As", "As", "Al", "Al", "Al", "Al", "Al", "Al", "As", "As", "As", "As", "As", "As", "In", "In", "In", "In", "In", "In", "As", "As", "As", "As", "As", "As", "Al", "Al", "Al", "Al", "Al", "Al", "As", "As", "As", "As", "As", "As", "In", "In", "In", "In", "In", "In", "As", "As", "As", "As", "As", "As", "Al", "Al", "Al", "Al", "Al", "Al", "As", "As", "As", "As", "As", "As", "In", "In", "In", "In", "In", "In", "As", "As", "As", "As", "As", "As", "Al", "Al", "Al", "Al", "Al", "Al", "Ni", "As", "As", "As", "As", "As", "As", "As", "Zr", "Zr", "Zr", "Zr", "Zr", "Zr", "Zr", "Zr", "Zr", "Zr", "Zr", "Zr", "Zr", "Zr", "Zr", "Zr", "Ni", "Ni", "Ni", "Ni", "Ni", "Ni", "Ni", "Ni", "Ni", "Ni", "Ni", "Ni", "Ni", "Ni", "Ni", "Ni", "Zr", "Zr", "Zr", "Zr", "Zr", "Zr", "Zr", "Zr", "Zr", "Zr", "Zr", "Zr", "Zr", "Zr", "Zr", "Zr", "Ni", "Ni", "Ni", "Ni", "Ni", "Ni", "Ni", "Ni"], "cartesian_positions_angstrom": [[-7.263, -5.448, -15.945], [-2.574, -7.02, -15.908], [-9.764, -10.188, -15.906], [-3.641, -3.956, -15.953], [-6.17, -8.59, -15.93], [-5.09, -11.737, -15.948], [-8.285, -2.301, -15.918], [-4.626, -0.774, -15.849], [-2.307, -1.595, -15.383], [-3.837, -9.384, -15.335], [-8.498, -7.811, -15.313], [-4.961, -6.281, -15.297], [-5.999, -3.145, -15.333], [-9.597, -4.677, -15.264], [-7.365, -10.903, -15.234], [-6.929, -0.016, -15.28], [-3.689, -3.881, -13.234], [-2.604, -7.022, -13.07], [-9.675, -10.176, -13.092], [-7.363, -5.432, -13.141], [-4.919, -11.763, -13.092], [-4.308, -0.833, -13.132], [-8.603, -2.33, -13.1], [-6.159, -8.584, -12.97], [-3.77, -9.413, -12.567], [-8.54, -7.784, -12.501], [-6.088, -3.028, -12.535], [-4.974, -6.155, -12.414], [-7.284, -11.049, -12.307], [-9.717, -4.604, -12.226], [-6.718, -0.041, -12.032], [-2.189, -1.765, -10.726], [-10.272, -10.231, -10.195], [-10.465, -6.639, -10.171], [-6.209, -6.94, -10.059], [-6.194, -9.826, -10.023], [-6.289, -1.846, -10.041], [-4.037, -2.047, -8.723], [-8.538, -2.077, -8.746], [-8.336, -6.261, -8.63], [-4.068, -10.397, -8.586], [-4.18, -6.241, -8.512], [-8.254, -10.379, -8.476], [-8.303, -8.29, -7.189], [-8.34, -4.147, -7.327], [-4.125, -8.32, -7.197], [-4.176, -4.129, -7.27], [-4.116, -0.02, -7.236], [-0.006, -0.035, -7.293], [-10.374, -8.31, -5.856], [-2.086, -4.151, -5.924], [-6.214, -8.311, -5.87], [-6.268, -4.128, -5.935], [-10.387, -12.488, -5.925], [-6.204, -12.477, -5.89], [-10.389, -10.389, -4.298], [-2.078, -6.233, -4.298], [-6.233, -10.389, -4.298], [-6.233, -6.233, -4.298], [-6.233, -2.078, -4.298], [-2.078, -2.078, -4.298], [-8.311, -10.389, -2.695], [-8.311, -6.233, -2.695], [-4.156, -10.389, -2.695], [-4.156, -6.233, -2.695], [-4.156, -2.078, -2.695], [-8.311, -2.078, -2.695], [-8.311, -8.311, -1.348], [-8.311, -4.156, -1.348], [-4.156, -8.311, -1.348], [-4.156, -4.156, -1.348], [-4.156, 0.0, -1.348], [0.0, 0.0, -1.348], [-10.389, -8.311, 0.0], [-2.078, -4.156, 0.0], [-6.233, -8.311, 0.0], [-6.233, -4.156, 0.0], [-10.389, -12.467, 0.0], [-6.233, -12.467, 0.0], [-10.389, -10.389, 1.603], [-2.078, -6.233, 1.603], [-6.233, -10.389, 1.603], [-6.233, -6.233, 1.603], [-6.233, -2.078, 1.603], [-2.078, -2.078, 1.603], [-8.311, -10.389, 3.206], [-8.311, -6.233, 3.206], [-4.156, -10.389, 3.206], [-4.156, -6.233, 3.206], [-4.156, -2.078, 3.206], [-8.311, -2.078, 3.206], [-8.311, -8.311, 4.554], [-8.311, -4.156, 4.554], [-4.156, -8.311, 4.554], [-4.156, -4.156, 4.554], [-4.156, 0.0, 4.554], [0.0, 0.0, 4.554], [-10.379, -8.25, 5.915], [-2.082, -4.153, 5.916], [-6.237, -8.393, 5.91], [-6.243, -4.189, 5.891], [-10.394, -12.469, 5.897], [-6.222, -12.482, 5.91], [-10.313, -10.353, 7.449], [-6.295, -6.301, 7.454], [-6.259, -2.106, 7.477], [-2.083, -2.08, 7.519], [-6.188, -10.456, 7.568], [-10.404, -6.185, 7.575], [-4.181, -2.076, 9.062], [-4.254, -6.271, 9.125], [-4.029, -10.419, 9.123], [-8.294, -10.464, 9.158], [-8.299, -6.211, 9.168], [-8.334, -2.148, 9.169], [-4.801, -4.123, 10.266], [-7.57, -0.094, 10.291], [-4.896, -0.072, 10.416], [-4.125, -8.349, 10.47], [-8.301, -8.348, 10.49], [-7.549, -4.192, 10.518], [-8.044, -2.238, 11.793], [-10.624, -7.574, 12.184], [-5.914, -9.078, 12.21], [-4.74, -12.349, 12.424], [-3.493, -4.323, 12.442], [-4.127, -1.39, 12.494], [-9.452, -10.532, 12.486], [-7.046, -6.012, 12.499], [-6.019, -3.601, 12.944], [-6.422, -0.404, 13.082], [-9.445, -5.22, 13.02], [-7.092, -11.446, 13.134], [-4.648, -6.722, 13.182], [-3.55, -9.872, 13.207], [-1.792, -2.194, 13.23], [-8.252, -8.283, 13.263], [-3.41, -4.413, 15.261], [-10.608, -7.489, 15.268], [-5.856, -9.051, 15.243], [-4.249, -1.24, 15.34], [-4.809, -12.177, 15.311], [-7.927, -2.806, 15.352], [-6.99, -5.904, 15.312], [-9.501, -10.64, 15.338], [-9.333, -5.078, 15.894], [-6.624, -0.514, 15.943], [-5.655, -3.544, 15.929], [-1.972, -2.13, 15.941], [-7.151, -11.376, 15.944], [-3.543, -9.837, 15.953], [-4.628, -6.708, 15.936], [-8.236, -8.294, 15.971], [-8.98, -12.172, 17.591], [-5.358, -10.609, 17.581], [-10.051, -9.053, 17.591], [-7.469, -4.36, 17.564], [-3.817, -2.833, 17.582], [-8.475, -1.29, 17.569], [-6.415, -7.497, 17.579], [-2.794, -5.933, 17.548], [-6.141, -2.04, 18.151], [-2.487, -0.483, 18.141], [-11.344, -11.409, 18.138], [-8.754, -6.71, 18.115], [-5.13, -5.163, 18.137], [-1.492, -3.614, 18.142], [-7.69, -9.82, 18.144], [-4.083, -8.275, 18.124], [-8.998, -12.183, 20.396], [-5.372, -10.628, 20.405], [-10.052, -9.088, 20.388], [-7.437, -4.403, 20.423], [-3.824, -2.857, 20.396], [-8.494, -1.298, 20.413], [-6.384, -7.513, 20.423], [-2.75, -5.97, 20.399], [-6.156, -2.047, 20.966], [-2.53, -0.522, 20.939], [-11.349, -11.457, 20.965], [-8.712, -6.772, 20.958], [-5.089, -5.2, 20.968], [-1.476, -3.619, 20.956], [-7.7, -9.816, 20.997], [-4.058, -8.275, 20.98]]}}, {"contact_face": "(010)", "contact_strains_percent": [2.9, -4.7], "area_angstrom2": 103.6, "formula": "Al24As55In23Ni49Zr54", "electron_barrier_eV": 0.17, "hole_barrier_eV": 1.19, "interface_energy_J_per_m2": 0.12, "depth_of_the_deepest_atom_whose_bonding_differs_from_the_bulks_angstrom": 5.8, "k_mesh": [4, 2, 1], "largest_force_eV_per_angstrom": 0.084, "relaxation_settled": true, "thickest_mixed_layer_angstrom": 1.7, "contact_atoms": 103, "contact_atoms_over_3.6_angstrom_from_the_semiconductors": 64, "structure_from_the_learned_potential": {"lattice_angstrom": [[8.311, 0.0, 0.0], [0.0, 12.467, 0.0], [0.052, 0.653, 40.382]], "species": ["Ni", "Ni", "Ni", "Ni", "Ni", "Ni", "Ni", "Ni", "Zr", "Zr", "Zr", "Zr", "Zr", "Zr", "Zr", "Zr", "As", "As", "As", "As", "As", "Zr", "As", "Ni", "Zr", "In", "Zr", "Zr", "Zr", "In", "In", "As", "As", "As", "As", "As", "As", "In", "In", "Al", "Al", "Al", "Al", "Al", "Al", "As", "As", "As", "As", "As", "As", "In", "In", "In", "In", "In", "In", "As", "As", "As", "As", "As", "As", "Al", "Al", "Al", "Al", "Al", "Al", "As", "As", "As", "As", "As", "As", "In", "In", "In", "In", "In", "In", "As", "As", "As", "As", "As", "As", "Al", "Al", "Al", "Al", "Al", "Al", "As", "As", "As", "As", "As", "As", "In", "In", "In", "In", "In", "In", "As", "As", "As", "As", "As", "As", "Al", "Al", "Al", "Al", "Al", "Al", "Zr", "As", "As", "As", "As", "As", "As", "As", "Zr", "Zr", "Zr", "Zr", "Zr", "Zr", "Zr", "Zr", "Ni", "Ni", "Ni", "Ni", "Ni", "Ni", "Ni", "Ni", "Ni", "Ni", "Ni", "Ni", "Ni", "Ni", "Ni", "Ni", "Zr", "Zr", "Zr", "Zr", "Zr", "Zr", "Zr", "Zr", "Zr", "Zr", "Zr", "Zr", "Zr", "Zr", "Zr", "Zr", "Ni", "Ni", "Ni", "Ni", "Ni", "Ni", "Ni", "Ni", "Ni", "Ni", "Ni", "Ni", "Ni", "Ni", "Ni", "Ni", "Zr", "Zr", "Zr", "Zr", "Zr", "Zr", "Zr", "Zr", "Zr", "Zr", "Zr", "Zr", "Zr", "Zr", "Zr", "Zr", "Ni", "Ni", "Ni", "Ni", "Ni", "Ni", "Ni", "Ni"], "cartesian_positions_angstrom": [[8.244, 11.73, -14.678], [4.102, 2.33, -14.683], [8.242, 2.47, -14.741], [8.258, 8.775, -14.64], [4.088, 8.706, -14.627], [4.156, 5.641, -14.606], [4.062, 11.917, -14.511], [8.277, 5.596, -14.615], [6.1, 10.292, -13.938], [2.09, 4.014, -13.969], [6.193, 4.025, -13.986], [2.076, 7.135, -13.885], [6.225, 7.15, -13.82], [6.234, 0.905, -13.656], [1.99, 10.248, -13.668], [1.87, 0.941, -13.739], [8.162, 11.82, -12.339], [4.294, 2.727, -12.364], [0.023, 8.383, -12.284], [8.209, 2.816, -12.395], [4.245, 8.589, -12.244], [7.906, 5.506, -11.615], [2.131, 5.475, -11.679], [0.82, 10.162, -10.998], [4.652, 5.475, -11.583], [3.791, 12.136, -11.763], [6.27, 10.578, -10.835], [2.089, 2.698, -10.777], [2.184, 8.037, -10.524], [6.249, 7.716, -10.285], [6.176, 1.043, -9.96], [8.209, 6.343, -8.787], [4.009, 2.099, -8.776], [3.766, 10.401, -8.967], [0.35, 10.423, -8.761], [4.334, 6.312, -8.761], [0.106, 2.09, -8.846], [6.168, 10.424, -7.909], [2.11, 4.963, -9.005], [0.14, 0.122, -7.37], [8.243, 4.07, -7.346], [8.407, 8.326, -7.327], [3.93, 0.057, -7.417], [4.235, 4.059, -7.276], [4.047, 8.346, -7.381], [6.2, -0.009, -6.053], [6.256, 4.158, -5.909], [6.232, 8.339, -6.001], [2.055, 0.006, -5.856], [2.07, 4.161, -5.934], [2.09, 8.293, -5.888], [6.233, 10.389, -4.298], [6.233, 2.078, -4.298], [6.233, 6.233, -4.298], [2.078, 10.389, -4.298], [2.078, 2.078, -4.298], [2.078, 6.233, -4.298], [0.0, 10.389, -2.695], [0.0, 2.078, -2.695], [0.0, 6.233, -2.695], [4.156, 10.389, -2.695], [4.156, 2.078, -2.695], [4.156, 6.233, -2.695], [0.0, 0.0, -1.348], [8.311, 4.156, -1.348], [8.311, 8.311, -1.348], [4.156, 0.0, -1.348], [4.156, 4.156, -1.348], [4.156, 8.311, -1.348], [6.233, 0.0, 0.0], [6.233, 4.156, 0.0], [6.233, 8.311, 0.0], [2.078, 0.0, 0.0], [2.078, 4.156, 0.0], [2.078, 8.311, 0.0], [6.233, 10.389, 1.603], [6.233, 2.078, 1.603], [6.233, 6.233, 1.603], [2.078, 10.389, 1.603], [2.078, 2.078, 1.603], [2.078, 6.233, 1.603], [0.0, 10.389, 3.206], [0.0, 2.078, 3.206], [0.0, 6.233, 3.206], [4.156, 10.389, 3.206], [4.156, 2.078, 3.206], [4.156, 6.233, 3.206], [0.0, 0.0, 4.554], [8.311, 4.156, 4.554], [8.311, 8.311, 4.554], [4.156, 0.0, 4.554], [4.156, 4.156, 4.554], [4.156, 8.311, 4.554], [6.233, -0.011, 5.908], [6.233, 4.155, 5.956], [6.234, 8.301, 5.957], [2.077, -0.007, 5.904], [2.077, 4.12, 5.9], [2.077, 8.338, 5.898], [2.077, 6.231, 7.416], [2.073, 10.398, 7.504], [2.072, 2.056, 7.501], [6.229, 2.05, 7.509], [6.229, 10.4, 7.522], [6.23, 6.228, 7.576], [4.141, 10.373, 9.11], [0.007, 10.373, 9.109], [4.146, 2.058, 9.099], [8.312, 2.059, 9.1], [0.102, 6.221, 9.21], [4.052, 6.218, 9.21], [0.013, 12.451, 10.432], [4.14, 12.452, 10.432], [4.204, 8.368, 10.581], [8.253, 8.368, 10.583], [8.275, 4.06, 10.576], [4.178, 4.057, 10.574], [2.068, 6.194, 11.389], [6.229, 12.473, 11.862], [2.074, 12.437, 11.884], [2.071, 8.926, 11.934], [6.226, 9.028, 11.951], [2.068, 3.426, 11.922], [6.221, 3.432, 11.955], [6.226, 6.152, 12.093], [4.088, 10.854, 13.418], [0.065, 10.853, 13.417], [8.26, 1.525, 13.439], [4.206, 1.524, 13.439], [0.047, 4.665, 13.574], [4.097, 4.663, 13.575], [8.257, 7.712, 13.58], [4.201, 7.712, 13.58], [6.231, 12.29, 14.217], [2.077, 12.53, 14.236], [2.073, 6.246, 14.275], [6.231, 9.439, 14.286], [2.075, 9.249, 14.292], [2.074, 2.973, 14.282], [6.231, 3.156, 14.308], [6.228, 6.101, 14.457], [8.308, 12.419, 15.659], [4.155, 12.421, 15.661], [4.152, 9.349, 15.747], [8.309, 9.352, 15.746], [4.151, 3.036, 15.754], [-0.003, 3.036, 15.754], [0.011, 6.188, 15.862], [4.135, 6.19, 15.863], [6.232, 1.489, 16.325], [2.077, 10.88, 16.335], [2.076, 1.5, 16.381], [6.232, 10.883, 16.39], [2.074, 4.62, 16.401], [6.233, 7.771, 16.425], [2.074, 7.759, 16.433], [6.232, 4.604, 16.488], [8.312, 3.074, 18.609], [4.15, 3.077, 18.606], [8.323, 6.205, 18.658], [4.143, 6.204, 18.653], [8.313, 9.327, 18.613], [4.15, 9.327, 18.61], [8.305, 12.433, 18.583], [4.154, 12.431, 18.582], [2.077, 4.632, 19.203], [6.232, 4.639, 19.225], [2.076, 7.783, 19.22], [6.234, 7.776, 19.21], [2.075, 10.889, 19.185], [6.228, 10.878, 19.202], [2.074, 1.512, 19.188], [6.229, 1.523, 19.173], [8.31, 4.627, 20.84], [4.157, 4.637, 20.845], [8.315, 7.786, 20.854], [4.151, 7.78, 20.842], [8.302, 10.896, 20.82], [4.15, 10.886, 20.834], [8.307, 1.51, 20.816], [4.146, 1.518, 20.809], [2.083, 6.206, 21.425], [6.237, 6.215, 21.413], [2.079, 9.336, 21.431], [6.227, 9.327, 21.432], [2.079, 12.434, 21.415], [6.213, 12.443, 21.417], [2.082, 3.084, 21.405], [6.224, 3.072, 21.417], [8.297, 4.682, 23.599], [4.197, 4.659, 23.637], [8.344, 7.803, 23.663], [4.147, 7.803, 23.638], [8.287, 10.908, 23.612], [4.14, 10.93, 23.685], [8.335, 1.536, 23.618], [4.102, 1.518, 23.641], [2.102, 6.228, 24.227], [6.252, 6.295, 24.203], [2.078, 9.415, 24.284], [6.227, 9.342, 24.262], [2.061, 12.434, 24.333], [6.205, 12.535, 24.29], [2.08, 3.102, 24.224], [6.225, 3.018, 24.232]]}, "structure_relaxed_in_r2scan": {"lattice_angstrom": [[8.311, 0.0, 0.0], [0.0, 12.467, 0.0], [0.076, 0.592, 40.426]], "species": ["Ni", "Ni", "Ni", "Ni", "Ni", "Ni", "Ni", "Ni", "Zr", "Zr", "Zr", "Zr", "Zr", "Zr", "Zr", "Zr", "As", "As", "As", "As", "As", "Zr", "As", "Ni", "Zr", "In", "Zr", "Zr", "Zr", "In", "In", "As", "As", "As", "As", "As", "As", "In", "In", "Al", "Al", "Al", "Al", "Al", "Al", "As", "As", "As", "As", "As", "As", "In", "In", "In", "In", "In", "In", "As", "As", "As", "As", "As", "As", "Al", "Al", "Al", "Al", "Al", "Al", "As", "As", "As", "As", "As", "As", "In", "In", "In", "In", "In", "In", "As", "As", "As", "As", "As", "As", "Al", "Al", "Al", "Al", "Al", "Al", "As", "As", "As", "As", "As", "As", "In", "In", "In", "In", "In", "In", "As", "As", "As", "As", "As", "As", "Al", "Al", "Al", "Al", "Al", "Al", "Zr", "As", "As", "As", "As", "As", "As", "As", "Zr", "Zr", "Zr", "Zr", "Zr", "Zr", "Zr", "Zr", "Ni", "Ni", "Ni", "Ni", "Ni", "Ni", "Ni", "Ni", "Ni", "Ni", "Ni", "Ni", "Ni", "Ni", "Ni", "Ni", "Zr", "Zr", "Zr", "Zr", "Zr", "Zr", "Zr", "Zr", "Zr", "Zr", "Zr", "Zr", "Zr", "Zr", "Zr", "Zr", "Ni", "Ni", "Ni", "Ni", "Ni", "Ni", "Ni", "Ni", "Ni", "Ni", "Ni", "Ni", "Ni", "Ni", "Ni", "Ni", "Zr", "Zr", "Zr", "Zr", "Zr", "Zr", "Zr", "Zr", "Zr", "Zr", "Zr", "Zr", "Zr", "Zr", "Zr", "Zr", "Ni", "Ni", "Ni", "Ni", "Ni", "Ni", "Ni", "Ni"], "cartesian_positions_angstrom": [[8.246, 11.759, -14.723], [4.067, 2.374, -14.689], [8.232, 2.569, -14.753], [8.232, 8.797, -14.676], [4.063, 8.726, -14.656], [4.128, 5.68, -14.596], [4.025, 11.954, -14.588], [8.263, 5.596, -14.618], [6.049, 10.32, -13.991], [2.095, 4.058, -13.985], [6.167, 4.063, -13.943], [2.043, 7.175, -13.953], [6.245, 7.187, -13.826], [6.204, 0.946, -13.822], [1.93, 10.276, -13.759], [1.83, 0.962, -13.84], [8.051, 11.948, -12.396], [4.274, 2.722, -12.342], [0.038, 8.444, -12.294], [8.218, 2.893, -12.392], [4.248, 8.708, -12.284], [7.902, 5.561, -11.626], [2.127, 5.56, -11.683], [0.84, 10.346, -11.124], [4.645, 5.45, -11.623], [3.811, 11.98, -11.863], [6.32, 10.601, -10.835], [2.067, 2.835, -10.767], [2.204, 8.181, -10.668], [6.195, 7.714, -10.304], [6.164, 0.966, -9.845], [8.049, 6.253, -8.687], [3.972, 2.084, -8.756], [3.753, 10.37, -8.844], [0.465, 10.355, -8.834], [4.353, 6.312, -8.69], [0.109, 2.074, -8.82], [6.237, 10.424, -7.978], [2.057, 5.103, -9.011], [0.184, 0.069, -7.408], [8.227, 4.03, -7.323], [8.444, 8.294, -7.357], [3.957, 0.05, -7.385], [4.204, 4.05, -7.298], [4.098, 8.346, -7.312], [6.235, -0.022, -6.042], [6.223, 4.142, -5.891], [6.282, 8.338, -5.958], [2.065, -0.001, -5.844], [2.059, 4.156, -5.926], [2.101, 8.296, -5.876], [6.233, 10.389, -4.298], [6.233, 2.078, -4.298], [6.233, 6.233, -4.298], [2.078, 10.389, -4.298], [2.078, 2.078, -4.298], [2.078, 6.233, -4.298], [0.0, 10.389, -2.695], [0.0, 2.078, -2.695], [0.0, 6.233, -2.695], [4.156, 10.389, -2.695], [4.156, 2.078, -2.695], [4.156, 6.233, -2.695], [0.0, 0.0, -1.348], [8.311, 4.156, -1.348], [8.311, 8.311, -1.348], [4.156, 0.0, -1.348], [4.156, 4.156, -1.348], [4.156, 8.311, -1.348], [6.233, 0.0, 0.0], [6.233, 4.156, 0.0], [6.233, 8.311, 0.0], [2.078, 0.0, 0.0], [2.078, 4.156, 0.0], [2.078, 8.311, 0.0], [6.233, 10.389, 1.603], [6.233, 2.078, 1.603], [6.233, 6.233, 1.603], [2.078, 10.389, 1.603], [2.078, 2.078, 1.603], [2.078, 6.233, 1.603], [0.0, 10.389, 3.206], [0.0, 2.078, 3.206], [0.0, 6.233, 3.206], [4.156, 10.389, 3.206], [4.156, 2.078, 3.206], [4.156, 6.233, 3.206], [0.0, 0.0, 4.554], [8.311, 4.156, 4.554], [8.311, 8.311, 4.554], [4.156, 0.0, 4.554], [4.156, 4.156, 4.554], [4.156, 8.311, 4.554], [6.233, -0.015, 5.901], [6.234, 4.153, 5.922], [6.233, 8.302, 5.927], [2.078, -0.006, 5.903], [2.078, 4.126, 5.888], [2.078, 8.328, 5.888], [2.079, 6.227, 7.435], [2.078, 10.387, 7.512], [2.077, 2.065, 7.513], [6.233, 2.057, 7.504], [6.233, 10.389, 7.527], [6.235, 6.224, 7.55], [4.146, 10.341, 9.115], [0.009, 10.342, 9.115], [4.159, 2.091, 9.102], [8.307, 2.092, 9.102], [0.073, 6.223, 9.165], [4.085, 6.222, 9.164], [0.016, 12.455, 10.424], [4.142, 12.454, 10.424], [4.219, 8.316, 10.617], [8.251, 8.318, 10.617], [8.29, 4.115, 10.592], [4.178, 4.114, 10.591], [2.078, 6.242, 11.494], [6.235, 12.499, 11.902], [2.079, 12.452, 11.918], [2.079, 8.984, 11.967], [6.235, 9.189, 11.933], [2.08, 3.417, 11.92], [6.233, 3.368, 11.948], [6.234, 6.147, 11.998], [4.005, 10.861, 13.512], [0.148, 10.861, 13.511], [8.179, 1.535, 13.52], [4.286, 1.535, 13.518], [0.103, 4.673, 13.577], [4.054, 4.673, 13.577], [8.18, 7.738, 13.565], [4.287, 7.739, 13.565], [6.233, 12.244, 14.23], [2.077, 12.609, 14.237], [2.078, 6.33, 14.227], [6.233, 9.48, 14.277], [2.077, 9.143, 14.311], [2.078, 2.936, 14.274], [6.234, 3.236, 14.302], [6.233, 6.07, 14.371], [8.311, 12.428, 15.712], [4.154, 12.432, 15.711], [4.154, 9.33, 15.766], [8.311, 9.336, 15.766], [4.153, 3.066, 15.766], [0.003, 3.069, 15.767], [0.006, 6.199, 15.841], [4.15, 6.206, 15.84], [6.233, 1.514, 16.32], [2.077, 10.874, 16.32], [2.076, 1.525, 16.384], [6.231, 10.878, 16.399], [2.08, 4.645, 16.37], [6.236, 7.765, 16.4], [2.074, 7.747, 16.437], [6.233, 4.635, 16.468], [8.32, 3.088, 18.619], [4.147, 3.089, 18.62], [8.318, 6.212, 18.662], [4.153, 6.21, 18.661], [8.322, 9.33, 18.63], [4.143, 9.329, 18.628], [8.302, 12.442, 18.601], [4.159, 12.441, 18.599], [2.081, 4.651, 19.195], [6.234, 4.645, 19.215], [2.079, 7.765, 19.223], [6.235, 7.783, 19.207], [2.077, 10.899, 19.169], [6.228, 10.872, 19.194], [2.075, 1.525, 19.182], [6.232, 1.539, 19.16], [8.314, 4.644, 20.839], [4.16, 4.645, 20.847], [8.32, 7.782, 20.857], [4.154, 7.777, 20.848], [8.306, 10.89, 20.819], [4.15, 10.898, 20.831], [8.31, 1.531, 20.815], [4.151, 1.528, 20.81], [2.088, 6.204, 21.43], [6.238, 6.218, 21.421], [2.083, 9.342, 21.428], [6.224, 9.331, 21.428], [2.07, 12.444, 21.412], [6.224, 12.453, 21.402], [2.082, 3.089, 21.413], [6.229, 3.081, 21.412], [8.282, 4.678, 23.632], [4.208, 4.656, 23.678], [8.35, 7.778, 23.692], [4.154, 7.779, 23.67], [8.283, 10.885, 23.641], [4.136, 10.911, 23.696], [8.315, 1.533, 23.65], [4.12, 1.517, 23.656], [2.11, 6.186, 24.238], [6.251, 6.28, 24.241], [2.084, 9.37, 24.26], [6.226, 9.31, 24.236], [2.06, 12.43, 24.259], [6.204, 12.491, 24.262], [2.079, 3.112, 24.221], [6.228, 3.047, 24.223]]}}, {"contact_face": "(111)", "contact_strains_percent": [2.8, -6.2], "area_angstrom2": 103.6, "formula": "Al20As48In23Ni39Zr44", "electron_barrier_eV": 0.55, "hole_barrier_eV": 0.81, "interface_energy_J_per_m2": -0.03, "rough_electron_barriers_at_the_semiconductors_upper_and_lower_faces_from_the_field_in_its_middle_eV": [0.41, 0.7], "depth_of_the_deepest_atom_whose_bonding_differs_from_the_bulks_angstrom": 5.8, "k_mesh": [4, 2, 1], "largest_force_eV_per_angstrom": 0.119, "relaxation_settled": true, "thickest_mixed_layer_angstrom": 3.0, "contact_atoms": 83, "contact_atoms_over_3.6_angstrom_from_the_semiconductors": 42, "structure_from_the_learned_potential": {"lattice_angstrom": [[8.311, 0.0, 0.0], [0.0, 12.467, 0.0], [-0.396, 6.379, 34.889]], "species": ["Ni", "Ni", "Ni", "Ni", "Zr", "Zr", "Zr", "Zr", "Zr", "Zr", "Ni", "Zr", "Zr", "Ni", "Ni", "Ni", "As", "As", "Ni", "Ni", "As", "As", "Zr", "As", "Zr", "As", "Zr", "In", "Zr", "In", "In", "As", "As", "As", "As", "As", "In", "As", "In", "Al", "Al", "Al", "Al", "Al", "Al", "As", "As", "As", "As", "As", "As", "In", "In", "In", "In", "In", "In", "As", "As", "As", "As", "As", "As", "Al", "Al", "Al", "Al", "Al", "Al", "As", "As", "As", "As", "As", "As", "In", "In", "In", "In", "In", "In", "As", "As", "As", "As", "As", "As", "Al", "Al", "Al", "Al", "Al", "Al", "As", "As", "As", "As", "As", "As", "In", "In", "In", "In", "In", "In", "Zr", "As", "As", "Al", "As", "Ni", "As", "Zr", "Zr", "As", "As", "Zr", "Zr", "Zr", "Al", "Zr", "Ni", "Ni", "Zr", "Ni", "Ni", "Ni", "Ni", "Zr", "Zr", "Ni", "Ni", "Zr", "Zr", "Zr", "Zr", "Zr", "Zr", "Ni", "Ni", "Ni", "Ni", "Ni", "Ni", "Ni", "Ni", "Zr", "Zr", "Zr", "Zr", "Zr", "Zr", "Zr", "Zr", "Ni", "Ni", "Ni", "Ni", "Ni", "Ni", "Ni", "Ni", "Zr", "Zr", "Zr", "Zr", "Zr", "Zr", "Zr", "Zr", "Ni", "Ni", "Ni", "Ni"], "cartesian_positions_angstrom": [[4.09, 8.858, -14.358], [0.075, 11.879, -14.47], [-0.118, 5.579, -14.567], [4.116, 2.621, -14.523], [2.451, 0.638, -14.459], [6.596, 9.886, -14.415], [6.508, 3.741, -14.355], [2.261, 6.685, -14.19], [1.467, 3.529, -14.006], [5.681, 6.81, -13.829], [-0.028, 7.916, -13.856], [1.697, 9.921, -13.621], [5.866, 0.7, -13.779], [4.161, 11.268, -13.907], [4.008, 4.82, -13.468], [0.132, 1.488, -13.258], [7.51, 11.631, -12.259], [3.558, 7.991, -12.167], [1.424, 12.146, -12.129], [1.292, 8.067, -11.774], [7.232, 8.407, -11.829], [3.72, 0.266, -11.921], [-0.134, 5.705, -11.82], [7.344, 2.962, -11.821], [4.544, 2.945, -11.746], [2.357, 4.528, -11.627], [4.967, 10.177, -11.709], [5.301, 6.067, -10.855], [1.589, 1.994, -10.873], [1.751, 10.225, -10.374], [1.89, 6.696, -9.724], [8.58, 10.36, -8.24], [7.841, 6.1, -8.742], [3.808, 2.221, -8.877], [4.139, 10.355, -8.878], [4.13, 6.293, -8.511], [6.343, 1.65, -9.577], [0.326, 2.065, -8.441], [6.605, 11.346, -9.506], [0.166, 0.048, -7.025], [8.253, 4.182, -7.248], [8.227, 8.136, -7.262], [4.166, 0.044, -7.492], [4.051, 4.136, -7.276], [4.162, 8.413, -7.272], [6.229, 0.012, -5.966], [6.155, 4.129, -5.924], [6.199, 8.318, -5.888], [2.28, 0.007, -5.845], [2.015, 4.177, -5.887], [2.055, 8.282, -5.935], [6.233, 10.389, -4.298], [6.233, 2.078, -4.298], [6.233, 6.233, -4.298], [2.078, 10.389, -4.298], [2.078, 2.078, -4.298], [2.078, 6.233, -4.298], [0.0, 10.389, -2.695], [0.0, 2.078, -2.695], [0.0, 6.233, -2.695], [4.156, 10.389, -2.695], [4.156, 2.078, -2.695], [4.156, 6.233, -2.695], [0.0, 0.0, -1.348], [8.311, 4.156, -1.348], [8.311, 8.311, -1.348], [4.156, 0.0, -1.348], [4.156, 4.156, -1.348], [4.156, 8.311, -1.348], [6.233, 0.0, 0.0], [6.233, 4.156, 0.0], [6.233, 8.311, 0.0], [2.078, 0.0, 0.0], [2.078, 4.156, 0.0], [2.078, 8.311, 0.0], [6.233, 10.389, 1.603], [6.233, 2.078, 1.603], [6.233, 6.233, 1.603], [2.078, 10.389, 1.603], [2.078, 2.078, 1.603], [2.078, 6.233, 1.603], [0.0, 10.389, 3.206], [0.0, 2.078, 3.206], [0.0, 6.233, 3.206], [4.156, 10.389, 3.206], [4.156, 2.078, 3.206], [4.156, 6.233, 3.206], [0.0, 0.0, 4.554], [8.311, 4.156, 4.554], [8.311, 8.311, 4.554], [4.156, 0.0, 4.554], [4.156, 4.156, 4.554], [4.156, 8.311, 4.554], [6.218, 0.016, 5.986], [6.218, 4.165, 5.899], [6.287, 8.332, 5.892], [2.124, -0.011, 6.03], [2.078, 4.073, 5.959], [2.032, 8.142, 5.794], [2.314, 10.039, 7.509], [6.916, 2.232, 7.606], [5.934, 6.265, 7.509], [2.026, 6.153, 7.6], [6.264, 10.252, 7.712], [1.743, 2.21, 7.878], [4.174, 12.485, 7.804], [0.234, 11.386, 8.994], [4.499, 2.381, 8.884], [3.928, 7.686, 9.055], [8.013, 5.08, 9.032], [0.013, 2.677, 9.79], [-0.23, 8.582, 10.234], [6.514, 0.522, 10.362], [2.2, 9.788, 10.525], [3.869, 5.397, 10.555], [3.946, 11.808, 10.347], [6.342, 6.629, 10.634], [1.442, 0.548, 10.86], [1.462, 6.563, 10.812], [2.153, 3.406, 10.873], [5.786, 3.534, 10.983], [-0.308, 10.827, 11.211], [3.947, 1.603, 11.086], [5.596, 9.725, 10.846], [-0.116, 4.619, 11.319], [3.841, 7.735, 11.4], [5.884, 1.598, 12.748], [1.656, 10.927, 12.885], [0.047, 2.713, 12.986], [0.028, 8.897, 12.993], [5.872, 7.799, 12.933], [1.766, 4.721, 12.917], [4.164, 12.128, 13.005], [4.265, 5.855, 13.254], [7.642, 12.155, 13.446], [3.49, 2.753, 13.468], [3.56, 9.112, 13.616], [7.719, 5.881, 13.616], [1.918, 7.13, 13.497], [6.004, 10.215, 13.479], [1.743, 0.825, 13.7], [5.979, 3.913, 13.72], [3.766, 7.168, 15.468], [7.949, 10.281, 15.252], [3.768, 0.913, 15.353], [7.934, 3.992, 15.456], [6.22, 8.364, 15.548], [2.062, 11.452, 15.566], [6.186, 2.04, 15.486], [2.053, 5.215, 15.506], [5.604, 5.256, 16.133], [1.335, 8.335, 15.964], [5.48, 11.427, 15.99], [1.424, 2.149, 16.095], [7.94, 6.418, 16.292], [3.709, 9.534, 16.359], [7.986, 12.659, 16.122], [3.871, 3.327, 16.11], [1.729, 6.507, 17.799], [5.802, 9.611, 17.934], [1.598, 12.721, 17.959], [5.859, 3.391, 17.828], [4.163, 7.644, 18.08], [-0.112, 10.757, 17.919], [4.034, 1.492, 18.064], [0.025, 4.545, 18.122], [3.391, 4.514, 18.524], [7.659, 7.729, 18.642], [3.44, 10.922, 18.669], [7.521, 1.434, 18.486], [5.916, 5.762, 18.789], [1.812, 8.943, 18.504], [5.824, 12.031, 18.634], [1.607, 2.566, 18.98]]}, "structure_relaxed_in_r2scan": {"lattice_angstrom": [[8.311, 0.0, 0.0], [0.0, 12.467, 0.0], [-0.455, 6.371, 34.884]], "species": ["Ni", "Ni", "Ni", "Ni", "Zr", "Zr", "Zr", "Zr", "Zr", "Zr", "Ni", "Zr", "Zr", "Ni", "Ni", "Ni", "As", "As", "Ni", "Ni", "As", "As", "Zr", "As", "Zr", "As", "Zr", "In", "Zr", "In", "In", "As", "As", "As", "As", "As", "In", "As", "In", "Al", "Al", "Al", "Al", "Al", "Al", "As", "As", "As", "As", "As", "As", "In", "In", "In", "In", "In", "In", "As", "As", "As", "As", "As", "As", "Al", "Al", "Al", "Al", "Al", "Al", "As", "As", "As", "As", "As", "As", "In", "In", "In", "In", "In", "In", "As", "As", "As", "As", "As", "As", "Al", "Al", "Al", "Al", "Al", "Al", "As", "As", "As", "As", "As", "As", "In", "In", "In", "In", "In", "In", "Zr", "As", "As", "Al", "As", "Ni", "As", "Zr", "Zr", "As", "As", "Zr", "Zr", "Zr", "Al", "Zr", "Ni", "Ni", "Zr", "Ni", "Ni", "Ni", "Ni", "Zr", "Zr", "Ni", "Ni", "Zr", "Zr", "Zr", "Zr", "Zr", "Zr", "Ni", "Ni", "Ni", "Ni", "Ni", "Ni", "Ni", "Ni", "Zr", "Zr", "Zr", "Zr", "Zr", "Zr", "Zr", "Zr", "Ni", "Ni", "Ni", "Ni", "Ni", "Ni", "Ni", "Ni", "Zr", "Zr", "Zr", "Zr", "Zr", "Zr", "Zr", "Zr", "Ni", "Ni", "Ni", "Ni"], "cartesian_positions_angstrom": [[4.093, 8.846, -14.395], [0.082, 11.865, -14.441], [-0.093, 5.544, -14.579], [4.101, 2.634, -14.529], [2.481, 0.616, -14.427], [6.636, 9.892, -14.413], [6.5, 3.755, -14.345], [2.275, 6.678, -14.186], [1.483, 3.496, -14.012], [5.716, 6.851, -13.849], [-0.014, 7.914, -13.88], [1.735, 9.929, -13.629], [5.879, 0.696, -13.807], [4.237, 11.258, -13.993], [4.006, 4.852, -13.477], [0.124, 1.496, -13.278], [7.492, 11.66, -12.229], [3.559, 8.008, -12.168], [1.386, 12.209, -12.083], [1.269, 8.048, -11.774], [7.225, 8.45, -11.859], [3.723, 0.214, -11.901], [-0.145, 5.7, -11.868], [7.349, 2.981, -11.838], [4.524, 2.891, -11.798], [2.358, 4.522, -11.641], [4.96, 10.186, -11.739], [5.321, 6.054, -10.86], [1.588, 2.019, -10.844], [1.754, 10.229, -10.392], [1.903, 6.669, -9.746], [8.568, 10.356, -8.254], [7.843, 6.114, -8.739], [3.775, 2.208, -8.883], [4.102, 10.352, -8.844], [4.138, 6.266, -8.523], [6.318, 1.618, -9.593], [0.3, 2.07, -8.438], [6.561, 11.302, -9.507], [0.157, 0.04, -7.045], [8.238, 4.18, -7.249], [8.229, 8.141, -7.268], [4.162, 0.046, -7.493], [4.045, 4.117, -7.281], [4.156, 8.391, -7.277], [6.221, 0.014, -5.95], [6.147, 4.133, -5.912], [6.198, 8.316, -5.884], [2.27, 0.009, -5.847], [2.007, 4.176, -5.882], [2.051, 8.287, -5.923], [6.233, 10.389, -4.298], [6.233, 2.078, -4.298], [6.233, 6.233, -4.298], [2.078, 10.389, -4.298], [2.078, 2.078, -4.298], [2.078, 6.233, -4.298], [0.0, 10.389, -2.695], [0.0, 2.078, -2.695], [0.0, 6.233, -2.695], [4.156, 10.389, -2.695], [4.156, 2.078, -2.695], [4.156, 6.233, -2.695], [0.0, 0.0, -1.348], [8.311, 4.156, -1.348], [8.311, 8.311, -1.348], [4.156, 0.0, -1.348], [4.156, 4.156, -1.348], [4.156, 8.311, -1.348], [6.233, 0.0, 0.0], [6.233, 4.156, 0.0], [6.233, 8.311, 0.0], [2.078, 0.0, 0.0], [2.078, 4.156, 0.0], [2.078, 8.311, 0.0], [6.233, 10.389, 1.603], [6.233, 2.078, 1.603], [6.233, 6.233, 1.603], [2.078, 10.389, 1.603], [2.078, 2.078, 1.603], [2.078, 6.233, 1.603], [0.0, 10.389, 3.206], [0.0, 2.078, 3.206], [0.0, 6.233, 3.206], [4.156, 10.389, 3.206], [4.156, 2.078, 3.206], [4.156, 6.233, 3.206], [0.0, 0.0, 4.554], [8.311, 4.156, 4.554], [8.311, 8.311, 4.554], [4.156, 0.0, 4.554], [4.156, 4.156, 4.554], [4.156, 8.311, 4.554], [6.233, 0.009, 5.988], [6.22, 4.189, 5.884], [6.287, 8.366, 5.91], [2.135, -0.004, 6.031], [2.086, 4.083, 5.939], [2.031, 8.16, 5.802], [2.309, 10.05, 7.514], [6.942, 2.272, 7.587], [5.913, 6.278, 7.514], [2.056, 6.16, 7.593], [6.348, 10.23, 7.83], [1.757, 2.219, 7.862], [4.225, 12.431, 7.817], [0.386, 11.506, 8.984], [4.563, 2.35, 8.872], [3.942, 7.652, 9.067], [8.055, 5.154, 8.971], [0.031, 2.595, 9.797], [-0.212, 8.626, 10.22], [6.561, 0.519, 10.359], [2.22, 9.827, 10.53], [3.887, 5.39, 10.532], [4.013, 11.813, 10.37], [6.354, 6.638, 10.657], [1.493, 0.584, 10.937], [1.47, 6.564, 10.794], [2.186, 3.403, 10.84], [5.851, 3.519, 11.045], [-0.287, 10.848, 11.182], [4.017, 1.629, 11.073], [5.604, 9.714, 10.968], [-0.046, 4.571, 11.228], [3.815, 7.751, 11.427], [5.894, 1.618, 12.777], [1.666, 10.943, 12.931], [0.044, 2.741, 13.008], [0.002, 8.883, 12.982], [5.866, 7.774, 12.978], [1.805, 4.723, 12.855], [4.113, 12.142, 13.015], [4.258, 5.817, 13.247], [7.599, 12.146, 13.408], [3.438, 2.705, 13.451], [3.531, 9.112, 13.614], [7.676, 5.835, 13.545], [1.895, 7.109, 13.488], [5.933, 10.208, 13.576], [1.661, 0.833, 13.803], [5.897, 3.869, 13.836], [3.775, 7.161, 15.434], [7.95, 10.269, 15.205], [3.735, 0.891, 15.377], [7.902, 4.0, 15.483], [6.21, 8.374, 15.583], [2.018, 11.433, 15.6], [6.179, 2.01, 15.509], [2.02, 5.19, 15.455], [5.592, 5.282, 16.116], [1.33, 8.311, 15.92], [5.462, 11.426, 15.994], [1.404, 2.168, 16.136], [7.952, 6.414, 16.276], [3.705, 9.523, 16.355], [7.982, 12.638, 16.111], [3.888, 3.327, 16.064], [1.714, 6.491, 17.771], [5.746, 9.588, 17.972], [1.557, 12.719, 17.968], [5.86, 3.39, 17.8], [4.121, 7.62, 18.109], [-0.159, 10.729, 17.922], [4.027, 1.477, 18.069], [0.01, 4.546, 18.15], [3.348, 4.484, 18.459], [7.649, 7.694, 18.644], [3.388, 10.909, 18.648], [7.482, 1.422, 18.498], [5.865, 5.752, 18.789], [1.746, 8.925, 18.482], [5.777, 12.019, 18.646], [1.568, 2.559, 18.965]]}}], "notes_on_the_results": {"notes": ["in cells 1, 2 and 3 the two interfaces together are rich in the semiconductor's anions, as the search could choose among a face's endings and add atoms; a real contact with fewer to draw on could have another barrier", "in 2 of its 3 cells the two crystals have mixed, so the interface isn't abrupt: the barrier there is that of the mixed layer found, and not of the contact's own crystal and face, and the interface energy includes the heat of that reaction, as far as this thin cell and short search let it go", "the search could add or remove atoms at the chemical potentials given, as if from a reservoir, and the interface energy includes what that gained; had the two crystals been their only source, with pure elements left over or the alloy's proportions shifted, the same cells would give 0.48 J/m², or less if those elements reacted in turn", "along (001) this ordered alloy is a stack of pure planes, and the search tried only three of each face's four endings, so which parent compound's layer meets the contact, and a surplus of up to a plane, may come from that limit or from only a slight preference"]}, "run_times": ["structure search with the learned potential PET-MAD, 3 runs (174 to 205 atoms): 1,006 to 1,318 s each on 16 vCPUs (AMD EPYC).", "r²SCAN relaxation in our DFT code, 2 runs (185 to 205 atoms): 268 to 875 s each on 60 vCPUs (AMD EPYC, Intel Xeon).", "r²SCAN single point in our DFT code (185 atoms): 358 s on 60 vCPUs (AMD EPYC).", "r²SCAN single point in our DFT code, 2 runs (174 to 205 atoms): 161 to 162 s each on 60 vCPUs (AMD EPYC).", "r²SCAN relaxation in our DFT code (174 atoms): 285 s on 16 vCPUs (AMD EPYC)."]}